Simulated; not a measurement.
{"formula": "Mg(BF4)3", "space_group": "P6_3/m", "property": "magnetic moments under pressure", "method": {"name": "r²SCAN+rVV10, from cells of slightly less and more volume with the shape and atoms relaxed, at 0 K", "program": "dft", "known_error": "In our tests of r²SCAN on three strongly magnetic metals, the net moment's fall with pressure was within 12% of the measured one in two of them, but three times too small in YFe₂, and in 29 crystals whose d ln m/d ln V was 1 or more, another meta-GGA found no magnetic order in half, and typically differed by a factor of two in the rest."}, "notes": ["Its molecules, chains or layers are only weakly bound to one another, so the modulus, and any slope per GPa, is rough.", "The remaining notes are on the crystal's structure and ground state.", "r²SCAN+rVV10 can give a metal moments that are too large, or that the real one lacks, and can choose the wrong order."], "caution": "The crystal's structure or ground state is in some doubt; see the notes after the results.", "values": {"log_moment_slope_with_log_volume": 0.02, "hydrostatic_bulk_modulus_GPa": 20.9}, "structure": {"cell": {"a": 9.243, "c": 4.912}, "sites": [["Mg", "2c", "1/3", "2/3", 0.25], ["B", "6h", 0.4053, 0.1205, 0.25], ["F", "6h", 0.0492, 0.3406, 0.25], ["F", "6h", 0.3281, 0.2154, 0.25], ["F", "12i", 0.1594, 0.6506, 0.5171]], "relaxed_in": "r²SCAN+rVV10", "starting_structure": "a calculated one from the Alexandria database"}, "ground_state": {"method": "r²SCAN+rVV10", "program": "dft", "energy_above_hull_meV_per_atom": 69, "magnetic_order": "ferromagnetic", "kind_of_order_is_decided_in_this_method": false}, "notes_on_the_results": {"notes": ["With 2% less and more volume (steps of 0.02 in ln V), and the shape and atoms relaxed, in the same magnetic order, the pressure changes by +0.46 and −0.38 GPa, which is a bulk modulus of 20.9 GPa. Each 1% of volume changes a by 0.47% and c by 0.05%.", "The integral of the spin density's size, which is 0.07 μB per atom, changes by −0.04% when squeezed and by +0.04% when stretched, so d ln m/d ln V is 0.02. The net moment doesn't change.", "The remaining notes are on the crystal's structure and ground state.", "The crystal's relaxation moved far from the starting structure.", "The magnetic order is undecided, since the lowest states are too close to rank with confidence.", "The ground state's Fermi level lies about 0.3 eV below a gap of about 9.2 eV, with 2 holes between them for every 32 atoms. The crystal's carriers and moments are those of holes in its anions' p bands. A functional without exact exchange spreads such holes too far, and so can a hybrid on the same symmetric structure. A real crystal would probably trap them, on single anions or in bonds between two, and not be a magnetic metal."]}, "run_times": {"this_property": ["r²SCAN+rVV10 relaxation in a fixed cell, 5 runs (32 atoms, 270 k-points, spin-polarised): from 21 s (1 step) to 63 s (5 steps) on 16 vCPUs (AMD EPYC), summing to 3.3 min."]}}